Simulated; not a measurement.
{"formula": "Bi2W2O9", "space_group": "Pbcn", "property": "Seebeck coefficient against doping and temperature", "of": {"carriers": "holes"}, "method": {"name": "Boltzmann equation at a constant relaxation time, on r²SCAN's bands with spin–orbit coupling", "program": "The DFT code and BoltzTraP2 26.3.1", "known_error": "In our only tests with gaps over 1 eV in r²SCAN, on three oxides and TiCoSb, whose gaps reach 2.2 eV, it fell short of all 14 measured coefficients, typically by a third. Our checks add no k-points between the lines that a note describes, so a value can occasionally be off by several times what they show, above all where many bands cross near an edge, as in a supercell."}, "notes": ["Each mass is that of one parabolic band with as many holes and the same conductivity or Seebeck coefficient.", "The values without an axis are for grains of all orientations side by side.", "While one sign of carrier conducts, the coefficient depends on how the relaxation time changes with energy, and not on its length. The second set of values has scattering in proportion to the density of states, which in doped crystals missed measurements by more, nearly always falling short, and sometimes had the wrong sign.", "Doping only moves the Fermi level in the static crystal's bands, which is crude at 10²¹ per cm³. Phonon drag and polarons are left out, and whether the crystal can be so doped or so heated isn't calculated."], "caution": "Some of these results are doubtful; see the notes after them.", "structure": {"cell": {"a": 23.836, "b": 5.436, "c": 5.458}, "sites": [["Bi", "8d", 0.1963, 0.2282, 0.1342], ["W", "8d", 0.0764, 0.2543, 0.6666], ["O", "4c", 0, 0.6911, 0.25], ["O", "8d", 0.0655, 0.0424, 0.4254], ["O", "8d", 0.0879, 0.4694, 0.9937], ["O", "8d", 0.1515, 0.1809, 0.7268], ["O", "8d", 0.2498, 0.012, 0.4141]], "relaxed_in": "r²SCAN", "starting_structure": "a measured one from the Crystallography Open Database"}, "values": {"net_doping_per_cm3": [1e+18, 1e+19, 1e+20, 1e+21], "seebeck_coefficient_microvolt_per_K": {"300 K": [673, 476, 283, 130], "600 K": [783, 584, 387, 200], "900 K": [828, 630, 432, 237]}, "seebeck_coefficient_with_scattering_by_density_of_states_microvolt_per_K": {"300 K": [596, 398, 204, 48], "600 K": [714, 516, 320, 145], "900 K": [782, 584, 386, 200]}, "seebeck_coefficient_by_axis_microvolt_per_K": {"a": {"300 K": [null, null, null, null], "600 K": [null, null, null, null], "900 K": [null, null, null, null]}, "b": {"300 K": [694, 496, 303, 142], "600 K": [800, 602, 404, 215], "900 K": [843, 645, 447, 251]}, "c": {"300 K": [712, 514, 324, 176], "600 K": [821, 623, 425, 232], "900 K": [852, 654, 455, 257]}}, "conductivity_over_relaxation_time_1e18_per_ohm_m_s": {"300 K": [0.0087, 0.087, null, null], "600 K": [0.0054, 0.054, 0.54, 4.8], "900 K": [0.0043, 0.043, 0.43, 4.0]}, "conductivity_over_relaxation_time_by_axis_1e18_per_ohm_m_s": {"a": {"300 K": [null, null, null, null], "600 K": [null, null, null, null], "900 K": [null, null, null, null]}, "b": {"300 K": [0.0064, 0.064, 0.62, 5.2], "600 K": [0.0046, 0.046, 0.46, 4.3], "900 K": [0.004, 0.04, 0.4, 3.8]}, "c": {"300 K": [0.0073, 0.072, 0.71, 6.4], "600 K": [0.0064, 0.064, 0.64, 6.2], "900 K": [0.0059, 0.059, 0.59, 5.8]}}, "fermi_level_below_the_valence_band_top_eV": {"300 K": [-0.14, -0.08, -0.02, 0.06], "600 K": [-0.35, -0.23, -0.11, 0.02], "900 K": [-0.58, -0.41, -0.23, -0.04]}, "conductivity_mass_in_electron_masses": {"300 K": [3.2, 3.2, null, null], "600 K": [5.2, 5.2, 5.3, 5.9], "900 K": [6.5, 6.5, 6.6, 7.0]}, "seebeck_mass_in_electron_masses": {"300 K": [4.0, 4.0, 4.1, 5.0], "600 K": [4.7, 4.7, 4.7, 4.8], "900 K": [4.4, 4.4, 4.4, 4.4]}, "highest_power_factor_over_relaxation_time_1e10_W_per_m_K2_s": {"300 K": null, "600 K": 19, "900 K": 23}, "doping_at_that_power_factor_per_cm3": {"300 K": null, "600 K": 1e+21, "900 K": 1e+21}, "seebeck_coefficient_at_that_power_factor_microvolt_per_K": {"300 K": null, "600 K": 200, "900 K": 237}, "gap_of_these_bands_eV": 2.72}, "ground_state": {"method": "r²SCAN", "program": "dft", "energy_above_hull_meV_per_atom": 0, "magnetic_order": "none"}, "notes_on_the_results": {"notes": ["The bands have a gap of 2.72 eV, against a gap of 2.82 eV without spin–orbit coupling.", "The sums count the calculated bands' states within 1.2 eV of the band edges, with BoltzTraP2's limit on the Fermi function's argument (fd._FD_XMAX) set to 60. For the second set, our script finds the mean squared velocity at each energy in bins of 0.005 meV, on up to eight randomly shifted k-meshes.", "BoltzTraP2 interpolated the bands from 603 k-points that symmetry leaves distinct, and misses further points near the edges by about 1 meV. The crystal's lattice planes lie up to 23.8 Å apart, so each k-point near a band edge was put on a line of 16 across the zone, at right angles to those planes. As a check, the sums were repeated with lines of half as many, and with a Fourier series that is smoother from one line to the next, each time with other random shifts. That changes the given tables of Seebeck coefficients and conductivities by 5% or less, with a coefficient's size taken as at least 86 μV/K and at most 500. Any that it changes by over 5%, or doesn't give, is null, as is an axis's coefficient wherever its conductivity is. So is any mass or power factor that rests on one, or itself changes by over 10%, or whose best doping isn't settled.", "The highest power factor is sought among the dopings of 10¹⁷ to 10²¹ per cm³ that give the coefficient the carriers' own sign, and leave the Fermi level within 0.5 eV of the gap. At 600 and 900 K it is still rising at one of those limits.", "The remaining notes are on the crystal's structure and ground state.", "The crystal's relaxation began in space group Pna2_1 with 52 atoms in the primitive cell, and ended within 0.03 Å of the higher symmetry of space group Pbcn.", "Without spin–orbit coupling, a wide gap in r²SCAN of an oxide of Bi is typically within about 10% of the measured edge of absorption."]}, "run_times": {"this_property": ["r²SCAN+SOC single point with band energies, 3 runs (52 atoms, 18 k-points): from 4.1 min (bands at 18 k-points) to 12 min (bands at 88 k-points) on 16 vCPUs (Intel Xeon), summing to 22 min.", "r²SCAN+SOC single point with band energies, 6 runs (52 atoms, 18 k-points): from 6.6 min (bands at 84 k-points) to 19 min (bands at 83 k-points) on 16 vCPUs (Intel Xeon), summing to 76 min.", "BoltzTraP2, band interpolation and Boltzmann transport, 3 runs (52 atoms, 41 bands): from 37 s (335 irreducible k-points) to 2.4 min (603 irreducible k-points) on 4 vCPUs (AMD EPYC), summing to 4.2 min.", "Together these used 26 vCPU-hours."]}}